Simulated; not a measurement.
{"formula": "Na3Ce2YSe6", "space_group": "C2/m", "property": "relaxed structure and formation energy", "method": {"name": "r²SCAN+rVV10", "program": "dft", "known_error": "On compounds with a large volume per atom in our tests, it missed measured formation enthalpies by 0.06 eV per atom and volumes by 1.7% on average. Its competing phases and elements may have used any of our builds. Put on one zero, their energies agreed within 0.13 meV per atom in nine of ten, but about one magnetic run in fifty ended in another state."}, "notes": ["A learned potential took the relaxation's first steps, and DFT finished it. No distortion of lower symmetry was looked for, except any that an order of spins or orbitals brings, so the crystal may be unstable against one.", "The hull is built from a list of measured and predicted phases of these elements, in the same method. Most of those were relaxed by a learned potential and then loosely by DFT, which in a few left the potential's cell as it was.", "In our tests the cohesive energies of 22 transition metals missed by 0.4 eV per atom on average, and a compound carries its elements' errors in proportion.", "A label such as Na1 counts that element's sites, in the structure's order.", "The formation energy is relative to bcc Na, fcc Ce, hcp Y (ferromagnetic in r²SCAN+rVV10, unlike the real metal; the moments lower that metal by about 40 meV per Y atom) and trigonal Se.", "Our list of phases has no other structure of this formula, so none was compared.", "r²SCAN leaves the 4f electron of trivalent Ce at the Fermi level, which can make an insulator a metal. A partly filled 4f shell has several states in r²SCAN, and a calculation can end in one that is up to 0.1 eV per atom above the lowest.", "r²SCAN+rVV10 can choose the wrong magnetic order, or give one to a crystal that really has none.", "The moment on Ce is the spin alone, without the orbital moment, which opposes the spin and is usually larger."], "caution": "Some of these results are doubtful; see the notes after them.", "values": {"formation_energy_eV_per_atom": -1.96, "energy_above_hull_meV_per_atom": 3, "cohesive_energy_eV_per_atom": 4.68, "band_gap_eV": 0.94, "gap_is_direct": true, "least_direct_gap_eV": 0.94, "density_g_per_cm3": 4.73, "volume_Å3_per_atom": 26.66, "magnetic_order": "antiferromagnetic", "kind_of_order_is_decided_in_this_method": false, "net_moment_μB_per_formula_unit": 0.0, "dimensions_of_bonding": 3, "is_polar": false, "nearest_neighbours_Å": {"Y–Se": 2.88, "Ce–Se": 2.97, "Na–Se": 3.01}, "neighbours": {"Na1": "6 Se (4 at 3.01 and 2 at 3.10 Å) [NaSe₆ octahedron, angles 87 to 93°]", "Na2": "6 Se (2 at 3.01, 2 at 3.02 and 2 at 3.08 Å) [NaSe₆ octahedron]", "Ce": "6 Se at 2.97 Å [CeSe₆ octahedron, angles 86 to 93°]", "Y": "6 Se (2 at 2.88 and 4 at 2.89 Å) [YSe₆ octahedron]", "Se1": "1 Y at 2.88 Å, 2 Ce at 2.97 Å and 3 Na (2 at 3.02 and 1 at 3.10 Å)", "Se2": "1 Y at 2.89 Å, 2 Ce at 2.97 Å and 3 Na (2 at 3.01 and 1 at 3.08 Å)"}, "lowest_mixture_of_other_formulas": [{"formula": "NaCeSe2", "space_group": "R-3m", "share_of_atoms": 0.667, "formation_energy_eV_per_atom": -1.948, "structure_is_from": "the Materials Project"}, {"formula": "NaYSe2", "space_group": "R-3m", "share_of_atoms": 0.333, "formation_energy_eV_per_atom": -1.995, "structure_is_from": "the Materials Project"}], "energy_above_that_mixture_meV_per_atom": 3}, "structure": {"cell": {"a": 7.341, "b": 12.717, "c": 7.278, "beta": 109.67}, "sites": [["Na", "2a", 0, 0, 0], ["Na", "4g", 0, 0.3324, 0], ["Ce", "4h", 0, 0.1666, 0.5], ["Y", "2d", 0, 0.5, 0.5], ["Se", "4i", 0.255, 0, 0.737], ["Se", "8j", 0.2415, 0.3379, 0.7382]], "relaxed_in": "r²SCAN+rVV10", "before_relaxation": {"source": "a calculated one from the Alexandria database", "space_group": "C2/m", "cell": {"a": 7.367, "b": 12.761, "c": 7.397, "beta": 109.4}, "sites": [["Na", "2a", 0, 0, 0], ["Na", "4g", 0, 0.3335, 0], ["Ce", "4h", 0, 0.1667, 0.5], ["Y", "2d", 0, 0.5, 0.5], ["Se", "4i", 0.2519, 0, 0.7332], ["Se", "8j", 0.241, 0.337, 0.7343]]}}, "notes_on_the_results": {"notes": ["The lowest orders that were compared lie within 1 meV per magnetic atom of each other, so in this method the crystal would order only below about 10 K, if at all, unless other pairs of spins couple more strongly.", "Through its 6 Se, each Na shares edges with 6 Na, 4 Ce and 2 Y, and corners with 4 Ce and 2 Y. Through its 6 Se, Ce shares edges with 6 Na, 3 Ce and 3 Y, and corners with 6 Na. Through its 6 Se, Y shares edges with 6 Na and 6 Ce, and corners with 6 Na.", "The magnetic order is undecided, since the lowest states are too close to rank with confidence.", "The gap depends on the order: in r²SCAN+rVV10 and on the same k-points, another state, with a net moment of 2.0 μB per formula unit, has a gap that is 0.12 eV narrower.", "The band gap is direct, at the zone-boundary point k = (0, 1, 0). The valence bands are as high at Γ, to within 0.01 eV. Here k is in the reciprocal axes of the conventional cell.", "Beside the open 4f shell of trivalent Ce, the gap in r²SCAN+rVV10 usually opens at the 4f levels, and one of this size was typically a third of HSE06's in our tests."]}, "run_times": {"relaxation_and_ground_state": ["The learned potential PET-MAD, first guess at the structure, which DFT may not use (12 atoms): 13 s on 4 vCPUs (AMD EPYC).", "r²SCAN+rVV10 single point, 4 runs (12 atoms, spin-polarised): from 92 s (40 k-points, light settings) to 2.1 min (36 k-points, light settings) on 4 vCPUs (Intel Xeon), summing to 7.2 min.", "r²SCAN+rVV10 single point, 10 runs (spin-polarised): from 26 s (24 atoms, 18 k-points, light settings) to 2.5 min (12 atoms, 5×5×5 k-mesh) on 16 vCPUs, summing to 10 min.", "r²SCAN+rVV10 relaxation (12 atoms, 63 k-points, spin-polarised, 6 steps): 4.5 min on 16 vCPUs (Intel Xeon).", "r²SCAN+rVV10 single point (12 atoms, 36 k-points, light settings): 26 s on 4 vCPUs (Intel Xeon).", "r²SCAN+rVV10 single point, 4 runs (24 atoms, spin-polarised, light settings): from 20 s (18 k-points) to 72 s (24 k-points) on 16 vCPUs, summing to 2.6 min.", "r²SCAN+rVV10 single point with band energies, 2 runs (12 atoms, 5×5×5 k-mesh, spin-polarised): 3.0 min (bands at 45 k-points) and 4.0 min (bands at 130 k-points) on 16 vCPUs (Intel Xeon).", "Together these used 7.1 vCPU-hours."]}}